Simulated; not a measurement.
{"formula": "Li5SbS", "space_group": "P4/mmm", "property": "orbital make-up of the electronic states", "method": {"name": "r²SCAN, with Löwdin's projections of the states", "program": "our DFT code", "known_error": "In our tests on 61 crystals, our DFT code and VASP agreed within 0.05 eV on a centre and 1 point on a share nine times in ten, but another choice of orbitals often changes a share by 10 to 60% of itself, and typically moves a centre by 0.1 eV, or by 0.3 for an early metal's d and 0.7 for a metal's p."}, "notes": ["Our DFT code projects the states on free atoms' orbitals, made orthogonal by Löwdin's method, and our own script averages over energy, so counts and shares are approximate.", "A shell's centre is the mean energy of the middle 80% of its filled states, over all its element's atoms, and its marks are the means around their 10% and 90% points. Its count includes its share of the bonds, so a formally empty shell has one too.", "Energies are from the valence-band top, and states are counted down to −17 eV. A shell may have gaps between its marks, so its centre is a mean and needn't be a level. Weight in a distant band can pull a mark far out, and the centre too.", "The shares of the highest filled and the lowest empty state are means over any states that are degenerate with them. Those within 0.3 eV can differ, since a flatter band nearby can outweigh that state.", "These states are calculated without spin–orbit coupling, which would split Sb 5p."], "caution": "Some of these results are doubtful; see the notes after them.", "structure": {"cell": {"a": 4.297, "c": 6.372}, "sites": [["Li", "1a", 0, 0, 0], ["Li", "4i", 0, 0.5, 0.2861], ["Sb", "1c", 0.5, 0.5, 0], ["S", "1b", 0, 0, 0.5]], "relaxed_in": "r²SCAN", "starting_structure": "a calculated one from the Materials Project"}, "values": {"filled_shells": {"Sb 5s": {"electrons_per_atom": 1.6, "centre_eV": -8.92, "lower_mark_eV": -9.3, "upper_mark_eV": -7.1}, "Sb 5p": {"electrons_per_atom": 4.9, "centre_eV": -1.93, "lower_mark_eV": -3.4, "upper_mark_eV": -0.7}, "S 3p": {"electrons_per_atom": 5.4, "centre_eV": -4.02, "lower_mark_eV": -4.5, "upper_mark_eV": -2.8}}, "shares_within_0.3_eV_of_the_valence_band_top_percent": {"Sb 5p": 93, "the rest": 6}, "shares_within_0.3_eV_of_the_conduction_band_bottom_percent": {"Sb 5p": 2, "S 3p": 1, "the rest": 98}, "shares_of_the_highest_filled_state_percent": {"Sb 5p": 96, "the rest": 4}, "shares_of_the_lowest_empty_state_percent": {"the rest": 100}}, "ground_state": {"method": "r²SCAN", "program": "our DFT code", "energy_above_hull_meV_per_atom": 56, "magnetic_order": "none"}, "notes_on_the_results": {"notes": ["The rest of the states lies in shells that aren't named, such as most elements' outer s, or in no orbital, as between the atoms. At the conduction-band bottom it is so large that the named shells are a poor description. Most metals' empty p shells aren't projected on, so their neighbours' counts and shares take in part of that weight.", "The remaining notes are on the crystal's structure and ground state.", "Without spin–orbit coupling, a narrow gap in r²SCAN of a compound of Sb, Te, Hg or Tl can be too wide as well as too narrow."]}, "run_times": {"this_property": ["Our DFT code, r²SCAN single point with density of states (7 atoms, 144 k-points, 1,521-point k-mesh for the density of states): 18 s on 4 vCPUs (Intel Xeon)."]}}